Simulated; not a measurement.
{"formula": "CeRhAs", "space_group": "Pnma", "property": "the elastic constants, and the bulk, shear and Young's moduli", "method": {"name": "small strains, starting from the crystal as relaxed in PBEsol", "program": "our DFT code", "run_in": "PBEsol", "as_run": ["Our DFT code strained the relaxed crystal, in PBEsol."], "by_quantity": ["bulk modulus: PBEsol, Hill's mean"], "in_general": "The cell is strained slightly along each independent direction, its atoms are relaxed, and the elastic constants are read from the stresses, in the ground state's own method and magnetic order. The moduli are Hill's means for a dense polycrystal at 0 K. They say how a perfect crystal gives at first, and nothing of when it yields or breaks. Our DFT code, VASP or ABINIT gives the forces and stresses, and our own scripts fit the constants to them. Outside our DFT code they also relax the atoms, and they correct VASP's stress for its cutoff."}, "notes": ["Our DFT code strained the relaxed crystal, in PBEsol."], "caution": "Some of these results are doubtful; see the notes after them.", "values": {"bulk_modulus_in_GPa": 100, "shear_modulus_in_GPa": 34, "Young's_modulus_in_GPa": 92}, "structure": {"cell": {"a": 7.326, "b": 4.337, "c": 7.26}, "sites": [["Ce", "4c", -0.0102, 0.25, 0.2212], ["Rh", "4c", 0.2408, 0.25, 0.5718], ["As", "4c", 0.2913, 0.25, 0.9101]], "relaxed_in": "PBEsol", "starting_structure": "a measured one from the Crystallography Open Database"}, "notes_on_the_results": {"notes": ["Elastic constants in GPa (atoms relaxed under strains of about 2%, x along a and y in the plane of a and b): C₁₁ = 77.8, C₁₂ = 73.1, C₁₃ = 101, C₂₂ = 211, C₂₃ = 158, C₃₃ = 228, C₄₄ = 42.8, C₅₅ = 44.2, C₆₆ = 45.0.", "A polycrystal, by Hill's mean: bulk modulus 100 GPa, shear modulus 34.3 GPa, Young's modulus 92.4 GPa, Poisson's ratio 0.35. The crystal is so anisotropic that the mean is only a rough guide, since Reuss's and Voigt's bounds put the bulk modulus between 69.6 and 131 GPa.", "A strain moves atoms by up to 0.09 Å, so a constant may depend on the strain's size."]}, "run_times": {"this_calculation": ["Our DFT code, PBEsol relaxation in a fixed cell for the elastic constants, 7 runs (12 atoms, 1,600 k-points): from 1.9 min (4 steps) to 11 min (6 steps) on 16 vCPUs, summing to 42 min.", "Our DFT code, PBEsol single point for the elastic constants (12 atoms, 1,600 k-points): 62 s on 16 vCPUs (Intel Xeon).", "Together these used 12 vCPU-hours."]}}